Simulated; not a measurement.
{"formula": "MoB2", "space_group": "R-3m", "property": "barrier to an atom's migration", "of": {"atom": "B", "mechanism": "vacancy", "path": "the easiest that leads in all three directions"}, "method": {"name": "r²SCAN in a supercell, on paths from nudged elastic bands in the learned potential PET-MAD", "program": "The DFT code, with UPET 0.3.1 and ASE 3.30 for the paths"}, "notes": ["The barrier is the least energy, above the lowest form of one isolated vacancy, at which the hops that were found join into one network in three directions. The energy to make the vacancy, its binding to other defects, and zero-point motion are left out.", "The supercell has 96 atoms and repeats every 9.8 Å, with the crystal's lattice held. The vacancy is neutral, since the crystal is a metal.", "The potential's own values and the size corrections come from structures that the learned potential PET-MAD relaxed and DFT didn't. The potential was trained on r²SCAN.", "Each energy has its own size correction, for the strain between the defect and its periodic copies, which the potential finds in a cell of 192 atoms.", "An element's sites are numbered in the order in which the structure lists them.", "Fixed settings of the search for hops, unless a run says otherwise: BFGS relaxes the defect's forms to 0.015 eV/Å or for 150 steps, whichever comes first. A band starts with 5 to 9 images between its ends, and has springs of 1 eV/Å² and the improved tangent. FIRE moves it to 0.3 eV/Å or for 25 steps, and then, with its top image climbing and looser limits for the others, to 0.04 eV/Å or for 80 steps. A band that passes a resting place is split there. A top image that hasn't settled is then moved on its own, by BFGS. A hop is given up if its ends relax to other places, if over 0.12 eV/Å is left on its top image, or if an atom jumps over 2.2 Å between images. In a larger cell BFGS relaxes each form and saddle to 0.01 eV/Å or for 110 steps, with a saddle kept from moving along its band. Any band still running 120 minutes into the search is stopped, and so is any relaxation at 180 minutes.", "Fixed settings of DFT's correction of a hop: it takes up to 10 quasi-Newton steps, which start from the potential's force constants and move no atom over 0.2 Å. They end once the next is predicted to change the energy by under 0.02 eV, or 0.06 after the last that is allowed, and that change is added. A saddle whose first forces reach 0.15 eV/Å (rms) is also tested by a step off it, if any step is left."], "caution": "Some of these results are doubtful; see the notes after them.", "structure": {"cell": {"a": 3.014, "c": 20.861}, "sites": [["Mo", "6c", 0, 0, 0.0755], ["B", "6c", 0, 0, 0.1816], ["B", "6c", 0, 0, 0.3322]], "relaxed_in": "r²SCAN", "starting_structure": "a calculated one from the Materials Project"}, "values": {"barrier_in_all_three_directions_eV": 6.54, "hops_calculated_in_DFT": [{"between": "B2 and B1", "length_Å": 4.19, "direction": "along ⟨−2 2 1⟩", "saddle_above_the_lowest_form_eV": 6.54}], "neighbours_of_the_moving_atom": {"at_the_limiting_saddle": "3 Mo at 1.92 to 2.09 Å and 2 B at 1.94 to 2.18 Å", "nearest_other_atom_there": "B at 2.28 Å", "nearest_Mo_there_had_they_not_moved": "1.58 to 1.98 Å", "nearest_Mo_when_it_is_on_its_lattice_site": "4 at 2.21 to 2.36 Å"}, "size_correction_in_the_barrier_eV": -0.01, "by_the_learned_potential_alone": {"barrier_in_all_three_directions_eV": 6.32, "energies_along_the_limiting_hop_without_size_correction_eV": [0.0, 1.02, 2.15, 2.54, 3.03, 4.38, 5.81, 6.33, 5.29, 3.08, 2.13], "limiting_hop_bows_by_Å": 1.1}}, "ground_state": {"method": "r²SCAN", "program": "dft", "energy_above_hull_meV_per_atom": 0, "magnetic_order": "none"}, "notes_on_the_results": {"notes": ["As the potential relaxes it, without DFT, the vacancy is lowest at B2. It is 2.13 eV higher at B1.", "The path also needs 2 other kinds of hop, with lower saddles, which this calculation left to the potential.", "On the potential's vacancy and saddle, r²SCAN found forces of 0.15 eV/Å (rms). Relaxing them in r²SCAN moved atoms by up to 0.07 Å. That took 1 step for the vacancy and 1 step for the saddle.", "The easiest path, which crosses the crystal in the ab plane, takes 1.06 eV, by a calculation that rests partly on structures which only the potential relaxed.", "The potential's own barrier is rough, as any over 3 eV is, since a potential learns few cells that are so squeezed.", "In the supercell the potential has 1.25 eV for the saddle that limits its own easiest path, and on the same structures, with no atom moved, a second potential, PET-OMat, has 1.06 eV.", "The search follows a limited number of forms and hops, and can miss a lower path. Of 9 candidate hops, 4 were followed to a saddle."]}, "run_times": {"this_property": ["The learned potential PET-MAD, relaxations and nudged elastic bands for a vacancy's hops (95 atoms, at least 4 paths, minima and saddles relaxed again with 191 atoms): 7.1 min on 16 vCPUs (AMD EPYC).", "The learned potential PET-MAD, finite-difference Hessian to precondition DFT's steps, 2 runs (95 atoms): 1.7 to 1.9 min each on 4 vCPUs (AMD EPYC).", "r²SCAN single point, 5 runs (95 atoms, 72 k-points): 55 s to 3.0 min each on 16 vCPUs, summing to 11 min.", "Together these used 5.1 vCPU-hours."]}}